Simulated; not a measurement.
{"material": "amorphous Sn₆₇In₂₄Zn₉ oxide", "nominal_atomic_percent": {"In": 8.6, "O": 64.16, "Sn": 24.01, "Zn": 3.23}, "how_its_cells_were_made": "The learned potential PET-MAD-S 1.6 cooled 6 melts of about 100 atoms (starting temperature 3400 to 3900 K) at 75 to 86 K/ps, with its pressure corrected to DFT's, to 45% of their starting temperature, and then to 300 K in a few ps. VASP, in r²SCAN+rVV10 without spin, then relaxed each glass's atoms and volume at 0 K. Springs kept the hot anions from pairing. So fast a quench leaves more disorder than a real glass has, and the composition may really crystallise or unmix.", "cell": "Number 1 of 6. One cell's values scatter about the glass's.", "atoms_in_the_cell": {"In": 8, "O": 63, "Sn": 24, "Zn": 3}, "structure": {"method": "A learned potential's quench, last relaxed in r²SCAN+rVV10 by our DFT code.", "cubic_cell_side_angstrom": 10.66, "positions_angstrom": {"In": [[6.5, 3.6, 1.74], [3.32, 2.35, 7.36], [4.85, 6.47, 2.52], [5.02, 5.09, 6.18], [10.59, 10.23, 1.34], [2.1, 4.85, 9.35], [6.85, 2.38, 8.48], [7.54, 7.53, 7.29]], "O": [[1.04, 4.52, 4.92], [10.62, 0.47, 8.4], [5.84, 5.74, 4.38], [4.25, 10.5, 10.4], [1.59, 4.19, 0.68], [1.2, 8.51, 8.26], [6.97, 4.16, 9.52], [1.25, 2.26, 6.61], [9.1, 1.43, 1.58], [7.77, 7.85, 5.17], [6.89, 5.57, 2.01], [0.64, 1.24, 0.27], [3.84, 7.69, 1.04], [3.38, 2.01, 0.63], [6.03, 6.16, 7.67], [0.79, 9.3, 2.96], [9.75, 2.27, 4.55], [1.47, 2.6, 2.73], [6.6, 0.62, 5.27], [8.78, 9.44, 0.9], [3.39, 6.39, 5.87], [0.29, 7.92, 0.52], [8.82, 8.73, 8.8], [8.59, 1.78, 7.16], [6.43, 0.15, 2.47], [3.97, 3.35, 5.57], [1.29, 6.44, 2.37], [9.73, 3.95, 7.09], [9.0, 7.14, 2.53], [2.66, 0.37, 8.08], [5.18, 1.34, 7.89], [4.69, 2.49, 2.84], [4.66, 4.6, 0.77], [6.46, 7.96, 2.72], [6.02, 6.97, 10.33], [6.99, 9.56, 7.25], [0.44, 7.16, 5.1], [3.46, 10.33, 2.56], [6.42, 9.32, 0.15], [7.2, 2.86, 3.79], [5.06, 9.09, 5.08], [1.81, 2.75, 9.0], [1.47, 0.37, 4.9], [3.98, 0.76, 5.54], [0.23, 5.7, 9.9], [1.41, 5.84, 7.55], [6.26, 1.9, 0.56], [4.41, 8.76, 8.04], [2.47, 8.98, 6.12], [3.49, 6.62, 9.24], [3.09, 7.86, 3.56], [8.78, 5.17, 5.05], [6.53, 3.37, 6.38], [9.67, 3.21, 9.79], [9.29, 6.42, 7.74], [8.69, 10.02, 3.73], [1.83, 9.73, 0.33], [3.42, 5.06, 3.2], [9.97, 9.71, 6.28], [9.55, 4.35, 1.82], [8.72, 6.58, 10.53], [4.08, 4.18, 8.33], [7.88, 0.77, 9.36]], "Sn": [[8.38, 3.24, 5.61], [10.5, 5.63, 6.26], [5.3, 5.33, 9.48], [2.07, 6.19, 4.26], [2.77, 7.44, 7.46], [1.06, 2.43, 4.65], [2.07, 8.29, 1.74], [5.43, 2.2, 4.78], [2.38, 0.74, 10.05], [7.58, 0.33, 0.61], [10.58, 2.91, 0.99], [10.29, 6.12, 1.28], [7.66, 6.32, 3.82], [8.75, 10.45, 7.77], [3.1, 3.61, 1.85], [10.37, 7.56, 9.23], [4.72, 0.77, 1.53], [10.58, 2.46, 8.17], [5.18, 10.29, 6.81], [6.82, 9.49, 4.13], [1.14, 10.28, 6.91], [3.14, 9.81, 4.42], [7.55, 7.77, 0.95], [4.7, 8.54, 10.06]], "Zn": [[8.5, 1.24, 3.45], [10.11, 8.85, 4.43], [8.82, 4.95, 9.33]]}}, "density": {"method": "The volume that VASP's r²SCAN+rVV10 gave after the learned potential's quench.", "known_error": "It was 4% from the measured density (root mean square) in 45 oxide glasses and dense films.", "g_per_cm3": 6.81}, "thermal_conductivity": {"method": "Calculated by the harmonic theory of Allen and Feldman, in r²SCAN+rVV10 without spin, by our plane-wave PAW DFT code. That relaxed the cell's atoms again at its volume, to 0.003 eV/Å, and found its force constants by perturbation theory, at 500 eV and Γ. They were interpolated to 4×4×4 wavevectors, with the long-ranged forces of the Born charges. A mode's diffusivity sums its couplings to the others by the heat flux, and we gave that sum's delta function a Gaussian's standard deviation of 1.1 meV, which is four spacings of the lower half of the modes. The modes have Bose–Einstein statistics, and the structure is frozen at every temperature. Anharmonicity, the long free paths of sound waves, any electrons' heat and a film's interfaces are left out.", "known_error": "It usually reads low, and it failed its check on films. For about 55 bulk oxide glasses at room temperature, it gave a median 0.8 of the measured value, and 0.65 to 1.1 for eight in ten. About a quarter of those were measured as diffusivities, which we multiplied by our own heat capacities. For 19 oxide and nitride films the median was 0.8 too, but that range was 0.5 to 1.6, and it predicted the changes between one laboratory's films no better than assuming none. In–Zn and In–Ga–Zn oxides read 0.45 to 0.75, and no oxide of Hf or Zr could be checked. Other temperatures are nearly unchecked, and the cold values can be much lower still, as Si₃N₄'s was at 100 K.", "at_300_k_w_per_m_k": 0.844, "along_x_y_and_z_at_300_k_w_per_m_k": [0.83, 0.902, 0.801], "by_temperature_w_per_m_k": {"100 K": 0.45, "150 K": 0.606, "200 K": 0.715, "250 K": 0.791, "300 K": 0.844, "400 K": 0.909, "500 K": 0.945, "600 K": 0.966}}, "dielectric_response": {"method": "Perturbation theory in r²SCAN+rVV10 by our DFT code, on a shifted 2×2×2 mesh, with the ions' part from the harmonic modes at Γ. One soft mode can dominate that part in a cell.", "known_error": "These weren't themselves checked against measurements. In 356 oxide cells both constants were a median 2% above those of a method in VASP, whose static constant erred by about 25% against measured oxides. That one was 1.6 to 1.8 times too high for five of nine films with much La or Zr, and only 0.4 to 0.6 of the four highest measured constants, those of Nb₂O₅, SrTa₂O₆, LaLuO₃ and a bismuth borate.", "electronic_dielectric_constant": 4.41, "static_dielectric_constant": 17.8, "mean_born_charges_e": {"In": 3.39, "O": -2.13, "Sn": 4.16, "Zn": 2.34}}, "run_times": ["r²SCAN+rVV10 relaxation, perturbation theory with a field and Allen–Feldman sums in our DFT code (98 atoms): 584 s on 16 vCPUs (AMD EPYC)."]}